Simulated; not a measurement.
{"formula": "BaRuO3", "space_group": "Pm-3m", "property": "magnetic moments under pressure", "method": {"name": "r²SCAN, from cells of slightly less and more volume with the shape and atoms relaxed, at 0 K", "program": "dft", "known_error": "In our tests of r²SCAN on three strongly magnetic metals, the net moment's fall with pressure was within 12% of the measured one in two of them, but three times too small in YFe₂, and in 29 crystals whose d ln m/d ln V was 1 or more, another meta-GGA found no magnetic order in half, and typically differed by a factor of two in the rest."}, "notes": ["The remaining notes are on the crystal's structure and ground state.", "Without a U, r²SCAN can turn an insulating oxide or halide with moments into a metal.", "r²SCAN can give a metal moments that are too large, or that the real one lacks, and can choose the wrong order."], "caution": "Some of these results are doubtful; see the notes after them.", "structure": {"cell": {"a": 4.014}, "sites": [["Ba", "1a", 0, 0, 0], ["Ru", "1b", 0.5, 0.5, 0.5], ["O", "3c", 0, 0.5, 0.5]], "relaxed_in": "r²SCAN", "starting_structure": "a calculated one from the Materials Project"}, "values": {"log_moment_slope_with_log_volume": null, "hydrostatic_bulk_modulus_GPa": 169}, "ground_state": {"method": "r²SCAN", "program": "dft", "energy_above_hull_meV_per_atom": 31, "magnetic_order": "ferromagnetic"}, "notes_on_the_results": {"notes": ["With 2% less and more volume (steps of 0.02 in ln V), and the shape and atoms relaxed, in the same magnetic order, the pressure changes by +3.83 and −2.94 GPa, which is a bulk modulus of 169 GPa.", "The integral of the spin density's size, which is 0.44 μB per atom, changes by −0.44% when squeezed and by +6.44% when stretched. Those make no single slope, as where the spin state changes. The squeezed side alone gives a d ln m/d ln V of 0.22 and the stretched side 3.22, and neither counts as a result.", "The remaining notes are on the crystal's structure and ground state.", "The crystal lies 31 meV per atom above another structure of this formula, one from the Materials Project in space group P6_3/mmc.", "The ground state leaves out spin–orbit coupling, which is strong on Ru, and can change or remove the moments, and with them the order and any gap."]}, "run_times": {"this_property": ["r²SCAN relaxation in a fixed cell, 3 runs (5 atoms, 1,372 k-points, spin-polarised, 1 step): 8 to 9 s each on 4 vCPUs (AMD EPYC), summing to 26 s."]}}